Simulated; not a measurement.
{"formula": "SrAu2In", "space_group": "P6_3/mmc", "property": "relaxed structure and formation energy", "method": {"name": "r²SCAN", "program": "dft", "known_error": "On alloys and other crystals with few anions or none in our tests, it missed measured formation enthalpies by 0.05 eV per atom and volumes by 1.5% on average. Its competing phases and elements may have used any of our builds. Put on one zero, their energies agreed within 0.13 meV per atom in nine of ten, but about one magnetic run in fifty ended in another state."}, "notes": ["A learned potential took the relaxation's first steps, and DFT finished it. No distortion of lower symmetry was looked for, except any that an order of spins or orbitals brings, so the crystal may be unstable against one.", "The values with spin–orbit coupling rest on a further run, with no atom moved. All the others leave it out.", "The hull is built from a list of measured and predicted phases of these elements, in the same method. Most of those were relaxed by a learned potential and then loosely by DFT, which in a few left the potential's cell as it was.", "In our tests the cohesive energies of 22 transition metals missed by 0.4 eV per atom on average, and a compound carries its elements' errors in proportion.", "The states at the Fermi level are averaged over about 0.1 eV.", "The formation energy is relative to fcc Sr (ferromagnetic in r²SCAN, unlike the real metal; the moments lower that metal by about 8 meV per Sr atom), fcc Au and tetragonal In."], "values": {"formation_energy_eV_per_atom": -0.641, "energy_above_hull_meV_per_atom": 57, "cohesive_energy_eV_per_atom": 3.4, "band_gap_eV": 0.0, "states_at_fermi_level_per_eV_per_atom": 0.41, "unenhanced_sommerfeld_coefficient_mJ_per_K2_per_mol_of_atoms": 0.97, "density_g_per_cm3": 9.99, "volume_Å3_per_atom": 24.79, "magnetic_order": "none", "formation_energy_with_spin_orbit_eV_per_atom": -0.642, "band_gap_with_spin_orbit_eV": 0.0, "states_at_fermi_level_with_spin_orbit_per_eV_per_atom": 0.41, "dimensions_of_bonding": 3, "is_polar": false, "nearest_neighbours_Å": {"Au–In": 2.85, "Sr–Au": 3.24}, "neighbours": {"Sr": "8 Au (2 at 3.24 and 6 at 3.28 Å) and 6 In at 3.73 Å", "Au": "3 In at 2.85 Å, 4 Au (3 at 3.11 and 1 at 3.58 Å) and 4 Sr (1 at 3.24 and 3 at 3.28 Å)", "In": "6 Au at 2.85 Å and 6 Sr at 3.73 Å [distorted icosahedron]"}, "lowest_mixture_of_other_formulas": [{"formula": "SrAu2In2", "space_group": "Pnma", "share_of_atoms": 0.625, "formation_energy_eV_per_atom": -0.641, "structure_is_from": "the Materials Project"}, {"formula": "SrAu2", "space_group": "Imma", "share_of_atoms": 0.375, "formation_energy_eV_per_atom": -0.793, "structure_is_from": "the Materials Project"}], "energy_above_that_mixture_meV_per_atom": 57}, "structure": {"cell": {"a": 4.772, "c": 10.056}, "sites": [["Sr", "2c", "1/3", "2/3", 0.25], ["Au", "4f", "1/3", "2/3", 0.5721], ["In", "2a", 0, 0, 0]], "relaxed_in": "r²SCAN", "before_relaxation": {"source": "a calculated one from the Alexandria database", "space_group": "P6_3/mmc", "cell": {"a": 4.864, "c": 9.799}, "sites": [["Sr", "2c", "1/3", "2/3", 0.25], ["Au", "4f", "1/3", "2/3", 0.584], ["In", "2a", 0, 0, 0]]}}, "notes_on_the_results": {"notes": ["Another structure of this formula, one built by analogy in space group Fm-3m, lies 69 meV per atom above the crystal.", "No lower state came from starting with parallel spins."]}, "run_times": {"relaxation_and_ground_state": ["The learned potential PET-MAD, first guess at the structure, which DFT may not use (8 atoms): 10 s on 4 vCPUs (AMD EPYC).", "r²SCAN single point, 5 runs (8 atoms): from 8 s (75 k-points, spin-polarised) to 12 s (256 k-points, spin-polarised, light settings) on 4 vCPUs (AMD EPYC), summing to 53 s.", "r²SCAN relaxation (8 atoms, 256 k-points, 6 steps): 19 s on 4 vCPUs (AMD EPYC).", "r²SCAN single point with band energies (8 atoms, 256 k-points, bands at 114 k-points): 27 s on 4 vCPUs (AMD EPYC).", "r²SCAN single point with density of states (8 atoms, 108 k-points, 864-point k-mesh for the density of states): 14 s on 4 vCPUs (AMD EPYC).", "r²SCAN+SOC single point with density of states (8 atoms, 108 k-points, 864-point k-mesh for the density of states): 17 s on 16 vCPUs (AMD EPYC).", "Together these used 13 vCPU-minutes."]}}